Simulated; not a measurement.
{"formula": "BiRuO4", "space_group": "Cmcm", "property": "refractive index and optical absorption", "method": {"name": "r²SCAN by independent particles, moved to HSE06's gap, without excitons, local fields, phonons or spin–orbit coupling", "program": "dft", "known_error": "We have no test on magnets, and in our tests on 54 other crystals with direct gaps over 1.2 eV, it missed the refractive index measured below the gap by 3% on average."}, "notes": ["Spin–orbit coupling, which is left out, may change the gap and this spectrum.", "The onsets share the error of HSE06's gap. In our one test on a magnet of a 4d or 5d metal HSE06's gap was about 2 eV wider than the measured one, and in 44 magnetic insulators of 3d metals it missed by 0.7 eV on average.", "The remaining notes are on the crystal's structure and ground state.", "The ground state's two gaps alone don't show whether spin–orbit coupling has inverted the bands.", "The magnetic orders were compared without spin–orbit coupling, which is strong on Ru, and can change which is lowest.", "r²SCAN can choose the wrong magnetic order, or give one to a crystal that really has none."], "caution": "Some of these results are doubtful; see the notes after them.", "values": {"refractive_index_at_long_wavelengths": 3.08, "electronic_permittivity": 9.49, "refractive_index_at_589_nm": 3.97, "refractive_index_at_589_nm_by_polarisation": {"along a": 4.27, "along b": 3.42, "along c": 4.15}, "birefringence_at_long_wavelengths": 0.378, "birefringence_at_589_nm": 0.847, "abbe_number": null, "onset_of_direct_absorption_at_1_per_μm_eV": 2.23, "onset_above_band_gap_eV": 0.22, "onset_of_direct_absorption_at_10_per_μm_eV": 2.34, "direct_absorption_at_589_nm_per_μm": 0, "efficiency_of_an_ideal_solar_cell_0.5_μm_thick_by_direct_absorption_percent": 16.5}, "structure": {"cell": {"a": 3.853, "b": 14.692, "c": 5.498}, "sites": [["Bi", "4c", 0, 0.3149, 0.25], ["Ru", "4c", 0, 0.0854, 0.25], ["O", "4a", 0, 0, 0], ["O", "4c", 0, 0.5949, 0.25], ["O", "8f", 0, 0.188, 0.0145]], "relaxed_in": "r²SCAN", "starting_structure": "a calculated one from the Open Quantum Materials Database"}, "ground_state": {"method": "r²SCAN", "program": "dft", "energy_above_hull_meV_per_atom": 16, "magnetic_order": "antiferromagnetic"}, "notes_on_the_results": {"notes": ["Every transition is moved up by 1.29 eV, which makes the least direct gap 2.12 eV, as in HSE06. The band gap in HSE06 is 2.01 eV, and without phonons nothing is absorbed between the two.", "The transition across r²SCAN's least direct gap is forbidden or nearly so: its Kane energy 2|p|²/m is under 0.01 eV. The first transition at that point whose mean Kane energy is 1 eV or more lies 0.48 eV higher.", "The polarisations' onsets lie close together: their spread, from where one reaches 1 per μm to where all do, is 0.07 eV.", "Up to 9 eV, the mean ε₂, smoothed, has peaks of 22 at 2.6 eV, 7.6 at 3.9 eV and 8.7 at 6.8 eV.", "The mean index rises by 1.9055 from 656 to 486 nm, for an Abbe number of 1.6, which doesn't count, since the crystal absorbs at or near those wavelengths.", "Sunlight (AM1.5G) offers 14.3 mA/cm² above the band gap of 2.01 eV, of which a film 500 nm thick on a mirror, with no reflection at its front, absorbs 10.5 by direct transitions. With only the radiative loss of a perfect absorber with that gap, a film's efficiency would be 16.5%. That is as uncertain as the absorption near the edge.", "The shift exceeds the gap that it corrects, so the strength of the absorption near the edge is uncertain. Where that absorption is strong, the index is uncertain too, even at long wavelengths. In a magnet one shift for all transitions is crude, and those within an ion's own shell, which colour many such crystals, are missing. With Bi, spin–orbit coupling could lower the edge by as much as 1.2 eV. If p, d or f levels of Bi form a band edge, spin–orbit coupling mixes them, which can brighten a weak or forbidden transition, though not one that parity forbids.", "The order of its spins splits polarisations that the given structure makes alike, so the spread of the onsets is unsure, and the birefringence may owe something to that order.", "The remaining notes are on the crystal's structure and ground state.", "The crystal lies 16 meV per atom above another structure of this formula, one from Alexandria in space group P2_1/c.", "Without a U, the gap in r²SCAN of a compound with moments on an open d shell can be several times too narrow."]}, "run_times": {"this_property": ["HSE06 single point with band energies (24 atoms, 24 k-points, bands at 6 k-points, spin-polarised): 57 s on 16 vCPUs (AMD EPYC).", "r²SCAN single point with independent-particle optics, 2 runs (24 atoms, 120 k-points, spin-polarised): 25 s (1 k-point for the optics, 51 empty bands) and 12 min (89 empty bands) on 16 vCPUs (AMD EPYC).", "Together these used 3.7 vCPU-hours."]}}